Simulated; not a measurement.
{"formula": "NiCu", "space_group": "P6_3/mmc", "property": "optical response and colour of a metal", "method": {"name": "r²SCAN", "program": "dft", "known_error": "In our tests on 21 metals, its reflectance near 633 nm missed the measured one by 4 percentage points in the median, but by 19 to 28 in copper, TiN and AuAl₂, and in an earlier test by 38 in VN."}, "notes": ["The spectrum is that of independent particles, without local fields or spin–orbit coupling. The free electrons' damping isn't calculated, but taken as 0.1 eV. The transitions between bands are smeared by 0.1 eV, and their lifetimes, which would smooth peaks and dips, are left out.", "A reflectance is a flat surface's at normal incidence, and the colour is that of its mirror reflection in daylight. They and ε are means over polarisations. The film is free-standing and has that mean ε, and the sunlight is AM1.5G. The sphere is far smaller than the wavelength, and a value for a range is a mean over photon energy.", "r²SCAN puts the filled d bands of Cu too high, so any transitions from them begin too low, in a true metal by some tenths of an eV. These are the figures of the magnetic order that is given, and can change much with that order. The plasma energy and colour can be far off if the moments are false.", "The lowest plasmon is taken as the first energy at which ε₁ rises through zero with an ε₂ under 2, or under 5 if that zero is sharp. The strongest peak of energy loss can lie far higher. Over 8 eV ε₁ often grazes zero, so the plasmon can be many eV wide, and another zero could have counted. Its energy hasn't been tested against measurement."], "caution": "The crystal's structure or ground state is in some doubt; see the notes after the results.", "values": {"unscreened_plasma_energy_of_free_electrons_eV": 5.56, "least_unscreened_plasma_energy_over_polarisations_eV": 4.85, "polarisation_of_plasmon_and_onset": "across c", "lowest_plasmon_eV": 8.54, "interband_onset_eV": null, "reflectance_percent": {"450 nm": 60, "550 nm": 64, "633 nm": 67, "650 nm": 67}, "permittivity_at_633_nm": {"ε1": -11, "ε2": 22}, "interband_ε2": {"0.5 eV": 79, "0.75 eV": 48, "1 eV": 35, "1.25 eV": 31, "1.5 eV": 27, "2 eV": 20, "3 eV": 11, "5 eV": 4.9}, "plasmonic_quality_−ε1/ε2_at_633_nm": 0.52, "colour_CIELAB": {"L*": 84, "a*": 0, "b*": 4, "C*": 4}, "sunlight_absorbed_by_an_opaque_piece_percent": 32, "daylight_through_a_10_nm_film_percent": 23, "width_of_hyperbolic_range_eV": 0.0, "absorption_of_a_small_sphere_in_water_um2_per_um3": {"400 to 700 nm": 17, "700 to 1350 nm": 4.3}, "mean_interband_ε2_from_800_to_2500_nm": 41}, "structure": {"cell": {"a": 2.478, "c": 8.193}, "sites": [["Ni", "2c", "1/3", "2/3", 0.25], ["Cu", "2a", 0, 0, 0]], "relaxed_in": "r²SCAN", "starting_structure": "a calculated one from the Alexandria database"}, "ground_state": {"method": "r²SCAN", "program": "dft", "energy_above_hull_meV_per_atom": 49, "magnetic_order": "antiferromagnetic", "kind_of_order_is_decided_in_this_method": false}, "notes_on_the_results": {"notes": ["The free electrons' plasma energy is 5.56 eV (5.9 across c and 4.9 along c). The plasmon is given for light polarised across c, where the crystal conducts best. That polarisation's ε₁ first rises through zero at 4.90 eV, but with an ε₂ of 4.8 that is too damped to count as a plasmon. With such a loss a zero counts only if its width is under a fifth of its energy, and this one's width is 1.25 eV. The lowest zero that is sharp, or has little loss, is the plasmon at 8.54 eV.", "Up to 8 eV, the mean ε₂ of the transitions between bands has a local peak of 9.1 at 5.4 eV. For light polarised across c, the ε₂ of the transitions between bands is already over 1 at 0.3 eV, the lowest energy that is looked at, so no onset is given. A clear window, in which it stays under 1 just above the plasmon, is looked for only where the plasmon lies under 5 eV.", "At 633 nm, depending on the polarisation, it reflects 65% across c and 69% along c, a contrast of 4 points.", "Between 0.5 and 5 eV, a small sphere of it in water absorbs with its most prominent peak at 4.58 eV, where its cross-section for each volume is 82 μm² per μm³ and ε is −1.7 + 5.2i for the polarisation that absorbs most. The sphere's plasmon needs ε₁ near −3.5 and a small ε₂.", "From 4.74 eV to 4.89 eV, ε₁ is negative for one polarisation and positive for another. But to count as hyperbolic it has to be larger in size than ε₂ in both, and no such range is 0.05 eV wide. Within that stretch it comes nearest at 4.81 eV, where ε is −0.64 + 4.7i across c and 0.61 + 4.0i along c.", "The remaining notes are on the crystal's structure and ground state.", "Another structure of this formula, one from the Materials Project in space group R-3m, lies 10 meV per atom below the crystal.", "The magnetic order is undecided, since the lowest states are too close to rank with confidence. DFT often gives a metal weak moments that the real one lacks, so this one's may not be real."]}, "run_times": {"this_property": ["r²SCAN single point with independent-particle optics (4 atoms, 5,832 k-points, 26 empty bands, spin-polarised): 41 min on 4 vCPUs (AMD EPYC)."]}}